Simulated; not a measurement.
{"material": "amorphous SiO₂/largely crystalline HfO₂ with an oxide layer of 75% Yb and 25% Ti", "family": "dipole layers between amorphous silica and largely crystalline hafnia", "design": {"dopant": "Ti", "codopant": "Yb", "share": 75}, "added_cations_1e14_per_cm2": {"Ti": 1.81, "Yb": 5.44}, "method": "Learned potentials made this structure. NEP89 quenched the two films, and PET-MAD relaxed them, and then, with every mass set to 25 u, melted the middle of the stack at 5000 K, held it at 3200 K for 4.5 ps, cooled it to 1400 K in 9 ps and then to 100 K, and relaxed it. r²SCAN in VASP at 420 eV (PAW, Γ point, dipole correction) then relaxed it for up to 12 steps, towards 0.12 eV/Å. Atoms tagged 0 stayed where the potentials put them, and those tagged 2 moved as one body. A threshold shift is the vacuum step of a blank, which is the same stack with a layer of HfO₂, less this stack's. The learned potential is poor for open 4f shells, so it melted Lu in place of Yb, and only the DFT relaxation tells the two apart. There Yb is trivalent, with its 4f electrons held in the core, so their levels are left out of the gap. Our DFT code has no PAW file of Eu, Gd or Yb with 4f in the core, so VASP calculated these cells. The undoped ones are our DFT code's.", "check_against_measurements": "This method missed its check: for six elements, differences between mean shifts were 0.32 V off, where 0.25 was allowed and predicting no change gives 0.44. That supports a large change's direction, and not its size. The other quantities are unchecked. Measured with Ti alone, in other stacks: about +0.25 V for 1 nm of its oxide (Maeng et al., Applied Physics Letters 96, 082905, 2010). No measured shift was compared for Yb.", "limits": "There is no silicon channel, gate metal or fixed charge, and the layer was put at the interface by hand. The potentials have no explicit long-range electrostatics. PET-MAD's energies favour large dipoles more than r²SCAN's do, so it probably exaggerates differences between layers. The slab's free faces can set its gap. The melt's height is fixed by an assumed volume for each oxide, which the added thickness mostly repeats.", "note": "This is one small glass. Its step scatters from glass to glass by 0.6 to 1.2 V, depending on the layer, so only the mean of many is a prediction. A state's shares are of its weight inside VASP's PAW spheres, and another division would give other shares.", "zero_of_the_shifts": "The blank only adds HfO₂ to HfO₂, which should shift nothing, yet its vacuum step lies 0.26 ± 0.05 V from that of the stack with no layer, for an unknown cause. So the zero of these shifts is unsure by about that much, and those from the blank were mostly more negative than the measured ones. This layer's mean shift is negative from the blank and positive from the stack with no layer, so the calculation doesn't show which way it moves a threshold.", "threshold_shift_of_all_cells_V": {"mean": -0.137, "standard_error": 0.068, "cells": 126, "mean_from_the_stack_with_no_layer": 0.123}, "r2SCAN": {"vacuum_step_hafnia_less_silica_eV": -0.67, "slab_gap_eV": 2.482, "highest_filled_state_shares": {"O": 0.93, "Si": 0.0, "Hf": 0.07, "Yb": 0.0, "Ti": 0.0}, "lowest_empty_state_shares": {"O": 0.09, "Si": 0.0, "Hf": 0.02, "Yb": 0.01, "Ti": 0.88}, "threshold_shift_V": -0.823, "largest_force_left_eV_per_angstrom": 0.171, "dopants": {"Ti": {"effective_coordination_number": 4.17, "oxygen_bond_angstrom": 1.869, "share_of_its_oxygens_on_Si": 0.12, "share_of_its_oxygens_on_Hf": 0.88}, "Yb": {"effective_coordination_number": 5.1, "oxygen_bond_angstrom": 2.183, "share_of_its_oxygens_on_Si": 0.14, "share_of_its_oxygens_on_Hf": 0.86}}, "Si_O_Si_bridges": 45, "oxygens_on_one_Si": 6, "O_O_bonds": 0}, "HSE06_on_that_structure": {"slab_gap_eV": 3.656}, "structure_from_the_learned_potentials": {"cell_angstrom": [10.5, 10.5, 29.0], "elements": "O Si Si O O Si Si O O Si O O Si O O O O O Si O O O O O O O O O Si O O Si O O O Si Si O O O Si O O O Si O O Si O O Si Si Si O Si O O O O Si O O Si Si Si O Si Si O O O O Hf Hf O Hf Hf O O O Hf Hf O O O O O O O O O O Hf O O O Hf Hf Hf O O O O O O Hf O Hf O O O O O O O O O Hf Hf Hf O O O Hf O O O Hf O O Hf Hf Hf O O Hf O O Hf O O Hf O Hf O Yb Ti Yb O O O Yb O O O Yb O Yb Yb O Ti O O O O", "tags": "100010111110100100110000101010101110111100001000010111000110101000100110121112112212122212122221121221112221121211222221211111121211212222111122111111111111111111111", "positions_angstrom": [[10.185, 0.094, 9.844], [2.773, 7.508, 6.003], [5.548, 6.995, 6.807], [3.584, 1.217, 7.748], [2.298, 10.032, 9.691], [3.217, 6.475, 8.513], [0.022, 5.158, 10.529], [2.998, 1.802, 10.428], [4.718, 10.353, 9.788], [5.977, 0.615, 10.397], [8.358, 2.441, 9.203], [2.497, 7.604, 7.602], [2.444, 1.591, 11.974], [8.548, 8.969, 5.845], [0.393, 4.509, 6.581], [0.718, 9.329, 11.898], [6.854, 7.806, 7.319], [10.115, 5.268, 8.944], [3.389, 0.672, 9.311], [4.479, 7.702, 14.335], [9.142, 8.653, 8.415], [6.147, 5.694, 6.045], [2.276, 0.732, 5.615], [8.913, 0.657, 7.382], [1.543, 4.545, 10.719], [10.33, 0.14, 5.238], [0.784, 1.482, 11.864], [8.212, 4.478, 7.289], [10.412, 0.2, 11.438], [4.796, 1.503, 5.465], [9.52, 3.994, 11.033], [2.027, 4.667, 6.535], [3.015, 6.542, 10.071], [8.985, 0.019, 12.192], [5.694, 2.174, 9.998], [0.05, 9.358, 8.836], [5.588, 3.734, 9.529], [2.984, 0.344, 12.787], [6.313, 0.376, 11.984], [2.993, 8.253, 11.638], [6.69, 4.342, 6.746], [7.545, 0.778, 5.122], [4.416, 7.71, 5.851], [2.776, 3.269, 6.126], [7.716, 0.986, 12.548], [5.593, 3.934, 7.888], [2.401, 5.958, 5.567], [9.656, 5.201, 7.397], [9.346, 6.672, 6.786], [6.715, 5.772, 14.677], [8.824, 0.057, 5.85], [3.039, 5.142, 10.875], [1.882, 8.804, 10.694], [0.805, 8.159, 9.657], [1.202, 10.078, 5.943], [2.55, 5.073, 8.023], [4.798, 6.534, 8.167], [10.294, 6.416, 11.495], [4.252, 4.319, 10.19], [6.364, 1.635, 5.879], [6.94, 4.365, 10.212], [6.475, 1.238, 7.461], [8.164, 3.332, 10.55], [3.366, 1.736, 6.232], [7.773, 1.135, 8.444], [0.888, 9.844, 7.533], [2.889, 4.306, 13.548], [8.456, 7.984, 7.111], [6.737, 3.186, 5.634], [3.395, 5.397, 12.446], [7.316, 0.128, 9.625], [1.851, 8.677, 5.349], [2.622, 5.886, 18.247], [4.54, 2.253, 23.453], [8.518, 1.26, 16.715], [8.063, 9.061, 19.682], [6.012, 5.965, 18.501], [2.789, 1.104, 23.877], [6.165, 9.974, 15.579], [9.404, 5.726, 14.456], [2.787, 10.17, 22.349], [6.292, 10.169, 22.348], [10.25, 9.876, 15.774], [4.54, 3.506, 21.871], [8.043, 9.074, 17.676], [6.292, 8.796, 23.818], [9.79, 8.795, 23.829], [8.051, 8.758, 21.866], [1.375, 7.447, 18.485], [2.788, 6.357, 23.878], [9.924, 3.372, 15.839], [4.54, 0.781, 22.062], [9.787, 4.915, 22.354], [8.039, 6.034, 22.058], [6.291, 1.104, 23.876], [7.76, 5.75, 17.395], [4.752, 8.861, 16.209], [4.539, 7.503, 23.449], [8.159, 9.883, 15.937], [1.032, 8.757, 21.866], [8.042, 3.508, 21.869], [9.61, 7.707, 19.715], [6.292, 10.011, 20.227], [4.473, 9.599, 18.037], [1.039, 0.785, 22.06], [2.786, 4.917, 22.356], [4.538, 6.031, 22.063], [0.996, 3.384, 19.741], [2.216, 6.316, 16.295], [6.291, 3.545, 23.824], [2.664, 4.761, 20.034], [8.042, 0.784, 22.057], [1.16, 9.943, 17.93], [0.312, 1.984, 18.62], [1.038, 3.506, 21.873], [2.785, 8.797, 23.817], [6.289, 6.356, 23.876], [8.042, 2.251, 23.451], [6.289, 4.918, 22.353], [8.046, 2.648, 15.493], [4.541, 8.756, 21.866], [5.304, 6.915, 16.626], [4.164, 6.933, 19.054], [4.329, 2.96, 16.531], [6.101, 4.742, 20.007], [2.668, 2.136, 19.899], [1.05, 7.872, 14.366], [8.041, 7.503, 23.449], [9.948, 4.654, 20.212], [9.785, 3.543, 23.827], [0.824, 8.967, 19.731], [1.074, 8.402, 16.399], [1.036, 7.504, 23.45], [4.285, 4.576, 17.749], [9.786, 6.352, 23.878], [9.79, 10.165, 22.351], [9.789, 1.1, 23.878], [1.037, 6.032, 22.062], [4.75, 8.719, 19.803], [9.75, 10.153, 20.204], [2.815, 9.671, 20.153], [0.531, 5.154, 15.753], [2.789, 3.546, 23.829], [1.039, 2.25, 23.455], [2.842, 9.291, 15.8], [4.422, 3.332, 19.758], [8.238, 6.517, 15.576], [2.773, 8.932, 13.549], [4.756, 1.947, 18.134], [3.993, 4.429, 14.78], [7.819, 2.437, 11.871], [2.948, 0.702, 18.406], [1.442, 4.604, 14.12], [2.915, 2.89, 12.815], [7.869, 1.166, 14.15], [9.611, 5.964, 18.638], [2.55, 1.948, 16.535], [9.944, 7.561, 13.147], [0.337, 1.384, 16.713], [6.577, 7.563, 19.518], [5.006, 6.114, 14.972], [8.317, 8.131, 14.732], [0.898, 4.689, 17.902], [10.032, 6.831, 16.591], [6.214, 3.084, 15.892]]}, "structure_after_r2SCAN": {"cell_angstrom": [10.5, 10.5, 29.0], "elements": "O Si Si O O Si Si O O Si O O Si O O O O O Si O O O O O O O O O Si O O Si O O O Si Si O O O Si O O O Si O O Si O O Si Si Si O Si O O O O Si O O Si Si Si O Si Si O O O O Hf Hf O Hf Hf O O O Hf Hf O O O O O O O O O O Hf O O O Hf Hf Hf O O O O O O Hf O Hf O O O O O O O O O Hf Hf Hf O O O Hf O O O Hf O O Hf Hf Hf O O Hf O O Hf O O Hf O Hf O Yb Ti Yb O O O Yb O O O Yb O Yb Yb O Ti O O O O", "tags": "100010111110100100110000101010101110111100001000010111000110101000100110121112112212122212122221121221112221121211222221211111121211212222111122111111111111111111111", "positions_angstrom": [[10.148, 0.099, 9.833], [2.773, 7.508, 6.003], [5.548, 6.995, 6.807], [3.584, 1.217, 7.748], [2.273, 10.074, 9.713], [3.217, 6.475, 8.513], [-0.007, 5.215, 10.541], [2.97, 1.866, 10.415], [4.692, 10.383, 9.805], [5.958, 0.641, 10.401], [8.349, 2.447, 9.205], [2.497, 7.604, 7.602], [2.398, 1.683, 11.961], [8.548, 8.969, 5.845], [0.393, 4.509, 6.581], [0.673, 9.4, 11.892], [6.854, 7.806, 7.319], [10.115, 5.268, 8.944], [3.368, 0.709, 9.324], [4.361, 7.883, 14.355], [9.142, 8.653, 8.415], [6.147, 5.694, 6.045], [2.276, 0.732, 5.615], [8.913, 0.657, 7.382], [1.517, 4.619, 10.732], [10.33, 0.14, 5.238], [0.742, 1.555, 11.825], [8.212, 4.478, 7.289], [10.368, 0.266, 11.426], [4.796, 1.503, 5.465], [9.492, 4.042, 11.032], [2.027, 4.667, 6.535], [3.032, 6.581, 10.068], [8.953, 0.129, 12.216], [5.669, 2.199, 9.994], [0.05, 9.358, 8.836], [5.562, 3.76, 9.534], [2.944, 0.431, 12.759], [6.287, 0.418, 11.988], [2.918, 8.269, 11.688], [6.69, 4.342, 6.746], [7.545, 0.778, 5.122], [4.416, 7.71, 5.851], [2.776, 3.269, 6.126], [7.663, 1.076, 12.566], [5.593, 3.934, 7.888], [2.401, 5.958, 5.567], [9.656, 5.201, 7.397], [9.346, 6.672, 6.786], [6.607, 5.966, 14.689], [8.824, 0.057, 5.85], [3.022, 5.195, 10.894], [1.849, 8.85, 10.717], [0.811, 8.174, 9.663], [1.202, 10.078, 5.943], [2.55, 5.073, 8.023], [4.798, 6.534, 8.167], [10.235, 6.484, 11.486], [4.239, 4.353, 10.224], [6.364, 1.635, 5.879], [6.924, 4.404, 10.181], [6.475, 1.238, 7.461], [8.146, 3.375, 10.531], [3.366, 1.736, 6.232], [7.773, 1.135, 8.444], [0.888, 9.844, 7.533], [2.799, 4.404, 13.582], [8.456, 7.984, 7.111], [6.737, 3.186, 5.634], [3.328, 5.471, 12.466], [7.296, 0.141, 9.627], [1.851, 8.677, 5.349], [2.45, 6.139, 18.251], [4.317, 2.549, 23.431], [8.37, 1.468, 16.696], [7.858, 9.354, 19.689], [5.838, 6.253, 18.525], [2.566, 1.4, 23.855], [6.012, 10.138, 15.581], [9.305, 5.935, 14.46], [2.564, 10.466, 22.328], [6.069, 10.465, 22.326], [10.092, 10.094, 15.768], [4.316, 3.802, 21.849], [7.889, 9.323, 17.676], [6.069, 9.092, 23.796], [9.567, 9.091, 23.807], [7.828, 9.054, 21.844], [1.159, 7.672, 18.514], [2.564, 6.653, 23.856], [9.74, 3.602, 15.856], [4.317, 1.077, 22.04], [9.564, 5.211, 22.332], [7.816, 6.33, 22.036], [6.068, 1.4, 23.854], [7.607, 6.057, 17.439], [4.587, 9.059, 16.233], [4.316, 7.799, 23.428], [8.006, 10.094, 15.93], [0.808, 9.053, 21.844], [7.819, 3.804, 21.847], [9.4, 8.007, 19.72], [6.076, 10.286, 20.216], [4.283, 9.841, 18.024], [0.816, 1.08, 22.039], [2.563, 5.212, 22.334], [4.315, 6.327, 22.041], [0.797, 3.66, 19.731], [2.057, 6.554, 16.303], [6.068, 3.841, 23.802], [2.461, 5.053, 20.032], [7.818, 1.08, 22.036], [0.981, 10.19, 17.918], [0.118, 2.245, 18.626], [0.815, 3.802, 21.852], [2.562, 9.092, 23.796], [6.066, 6.652, 23.855], [7.818, 2.547, 23.43], [6.066, 5.213, 22.331], [7.899, 2.845, 15.484], [4.317, 9.052, 21.844], [5.171, 7.134, 16.636], [3.983, 7.21, 19.013], [4.189, 3.182, 16.567], [5.891, 5.052, 20.033], [2.476, 2.439, 19.873], [0.86, 8.063, 14.375], [7.818, 7.799, 23.427], [9.767, 4.937, 20.197], [9.562, 3.839, 23.806], [0.606, 9.244, 19.723], [0.897, 8.63, 16.398], [0.813, 7.8, 23.429], [4.117, 4.818, 17.756], [9.563, 6.648, 23.856], [9.567, 10.461, 22.33], [9.566, 1.396, 23.857], [0.814, 6.328, 22.04], [4.555, 8.986, 19.8], [9.544, 10.434, 20.187], [2.606, 9.951, 20.146], [0.392, 5.353, 15.763], [2.566, 3.842, 23.807], [0.815, 2.546, 23.434], [2.678, 9.47, 15.788], [4.235, 3.613, 19.759], [8.107, 6.74, 15.605], [2.626, 9.044, 13.572], [4.587, 2.19, 18.175], [3.903, 4.575, 14.804], [7.764, 2.503, 11.848], [2.776, 0.957, 18.43], [1.368, 4.713, 14.195], [2.811, 2.988, 12.829], [7.757, 1.32, 14.16], [9.491, 6.269, 18.641], [2.4, 2.206, 16.552], [9.789, 7.663, 13.128], [0.163, 1.596, 16.734], [6.374, 7.867, 19.5], [4.888, 6.294, 14.993], [8.181, 8.341, 14.73], [0.746, 4.925, 17.888], [9.899, 7.055, 16.579], [6.087, 3.284, 15.93]]}, "run_times": ["melt and quench of 2 cells with the learned potential PET-MAD, 64 runs (165 atoms): 2,220 to 6,643 s each on 4 vCPUs (AMD EPYC, Intel Xeon).", "r²SCAN relaxation in VASP, 127 runs (165 atoms): 1,233 to 15,288 s each on 16 vCPUs (AMD EPYC, Intel Xeon).", "HSE06 single point in VASP, 4 runs (165 atoms): 1,239 to 1,842 s each on 16 vCPUs (AMD EPYC, Intel Xeon)."]}